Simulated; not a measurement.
{"formula": "MgSeO3", "space_group": "Pnma", "property": "point defect", "of": {"defect": "Cl on O's site", "site": ["O", "8d", 0.1825, 0.0787, 0.3619]}, "method": {"name": "HSE06 supercell at one k-point, with the atoms held where r²SCAN left them after a search in PBEsol, and corrected for its size", "program": "VASP 6.6.1, with our DFT code for the band gap and the permittivities, and pydefect 0.10.1 for the correction"}, "notes": ["Charges from +1 to −1 were calculated, in a supercell of 80 atoms whose images lie 10.0 Å apart. There, at one mean-value k-point, away from Γ, VASP relaxed twelve defect structures with PBEsol, and then, with r²SCAN, the best at each charge that the defect held. A relaxation stops, often at its first step in the second functional, once it is predicted to gain under 4 meV more in the first or 8 meV in the second, and that gain is counted. One that runs out of steps may have up to 50 meV left. The size correction (after Kumagai and Oba) uses a static permittivity of 7.2 to 10.6 by axis. Of two sites it is on the one that is lowest at a charge of +1, by 0.55 eV in PBEsol. Its other charges were started only there, and on another site its levels may differ.", "Only the nearest neighbours are listed, so longer bonds may be left out.", "The remaining notes are on the crystal's structure and ground state.", "A real form can lie above another if it is made at high pressure or temperature. DFT can also misrank two forms, as r²SCAN puts rutile above anatase, and hcp Co above bcc.", "The gap in r²SCAN is typically 20 to 30% too narrow, by our tests."], "caution": "Some of these results are doubtful; see the notes after them.", "structure": {"cell": {"a": 5.933, "b": 7.663, "c": 5.004}, "sites": [["Mg", "4a", 0, 0, 0], ["Se", "4c", 0.0224, 0.25, 0.4819], ["O", "4c", 0.0691, 0.25, 0.8208], ["O", "8d", 0.1825, 0.0787, 0.3619]], "relaxed_in": "r²SCAN", "starting_structure": "a calculated one from the Materials Project"}, "values": {"host_band_gap_eV": 5.61, "stable_charges": [1, 0, -1], "transition_levels": [{"charges": "+1/0", "above_valence_band_eV": 2.95, "below_conduction_band_eV": 2.66}, {"charges": "0/-1", "above_valence_band_eV": 4.09, "below_conduction_band_eV": 1.53}]}, "ground_state": {"method": "r²SCAN", "program": "our DFT code", "energy_above_hull_meV_per_atom": 37, "magnetic_order": "none"}, "notes_on_the_results": {"notes": ["VASP then ran HSE06 on three of the defect's structures and on the perfect cell, with the atoms held. Those are the states that were stable in r²SCAN or might become so, and the hybrid hasn't tested any other charge. The valence-band top is the perfect cell's highest level, moved by r²SCAN's step from its k-point to the true top, and the gap of 5.6 eV is HSE06's by our DFT code.", "As the Fermi level rises through the gap, the defect's charge goes from +1 to 0, then −1. (+1/0) lies 2.95 eV above the valence-band top and 2.66 eV below the conduction-band bottom. (0/−1) lies 4.09 eV above the valence-band top and 1.53 eV below the conduction-band bottom.", "Counting from the valence-band top, the study from r²SCAN's energies, in the same gap, has (+1/0) at 2.92 eV; (0/−1) at 4.09 eV.", "At a charge of +1, it has 2 Mg at 2.38 Å, 2 Se at 2.45 to 2.87 Å and 3 O at 2.86 to 2.90 Å, where O had 2 Se at 1.73 to 2.90 Å, 2 Mg at 2.09 to 2.19 Å and 3 O at 2.63 to 2.89 Å, and one Se atom has moved 0.7 Å away from the defect's site. At a charge of 0, with one unpaired electron and 62% of the atoms' spin on one Se, it has 2 Mg at 2.32 to 2.34 Å and 1 Se at 2.63 Å, where O had 1 Se at 1.73 Å and 2 Mg at 2.09 to 2.19 Å, and one Se atom has moved 0.8 Å away from the defect's site. At a charge of −1, it has 2 Mg at 2.25 to 2.32 Å and 1 Se at 2.72 Å, where O had 1 Se at 1.73 Å and 2 Mg at 2.09 to 2.19 Å, and lies 0.3 Å off the site, and one Se atom has moved 0.7 Å away from the defect's site.", "At a charge of 0, HSE06 leaves a force of 0.8 eV/Å, net of any in the perfect cell, on an atom, so that state might gain up to some tenths of an eV by relaxing.", "In the study in r²SCAN, the last electron at a charge of −1 is bound hardly more deeply, if at all, than one that traps itself in the perfect crystal, which gains 1.50 eV with its self-interaction avoided. So it may belong or pass to the host, and that charge may not be stable. HSE06 often makes so wide a gap too narrow, by a few tenths of an eV or, in the widest, by over 2 eV, so levels may lie further from one edge or both than is given, and one just inside the true gap may be missed.", "The remaining notes are on the crystal's structure and ground state.", "The crystal lies 37 meV per atom above another structure of this formula, one built by analogy with a form of NiSeO₃, in space group C2/c."], "on_the_method": {"known_error": "Twenty donors' levels were 0.13 eV from measured ones on average, but the eight deeper than 0.1 eV were 0.3 off and the worst 1.2."}}, "run_times": {"this_property": ["Our DFT code, r²SCAN single point (20 atoms, 54 k-points): 10 s on 4 vCPUs (AMD EPYC).", "Our DFT code, HSE06 single point with band energies (20 atoms, 24 k-points, bands at 2 k-points): 53 s on 16 vCPUs (AMD EPYC).", "Our DFT code, r²SCAN single point with band energies (20 atoms, 96 k-points, bands at 4 k-points): 14 s on 4 vCPUs (AMD EPYC).", "Our DFT code, r²SCAN DFPT Γ-point phonons, permittivity and Born charges with their ground state (20 atoms, 54 k-points, further k-points of its own for the field's response): 34 s on 16 vCPUs (AMD EPYC).", "pydefect, finite-size charge corrections, 13 runs: 2 s each on 4 vCPUs, summing to 26 s.", "Its runs, timed or not, include those on the perfect crystal, and the semilocal search for the defect's structures."]}}